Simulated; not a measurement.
{"formula": "MgAl10O16", "space_group": "R3m", "property": "surface energy and band edges", "of": {"face": "(1 0 -1 7)", "terminations": ["2 O (out of MgO4), with 2 Al at 0.25 Å, AlO (out of AlO3) at 0.62 Å, O at 0.75 Å, O at 1.40 Å, 3 O (out of AlO3) at 1.59 Å and Al at 1.78 Å beneath it as cut", "Al (out of AlO3), with 2 O (out of AlO3) at 1.01 Å, Al at 1.23 Å, MgO2 (out of MgO4) at 1.58 Å and Al at 2.08 Å beneath it as cut"]}, "method": {"name": "r²SCAN on a slab", "program": "dft"}, "notes": ["The cut isn't flat, but goes round some atoms.", "The cut breaks 13.3 Al–O (1.75 to 2.01 Å) and 2.4 Mg–O (1.92 to 1.97 Å) bonds per nm², for the two new faces together.", "The slab's two sides differ, so its energy and stress are their means, and any pair of numbers is in the order of the terminations.", "The slab is bare and stoichiometric. A learned potential (PET-OMat) chose its cut.", "The remaining notes are on the crystal's structure and ground state.", "The gap in r²SCAN is typically 20 to 30% too narrow, by our tests."], "caution": "Some of these results are doubtful; see the notes after them.", "structure": {"cell": {"a": 5.659, "c": 27.115}, "sites": [["Mg", "3a", 0, 0, 0.0002], ["Al", "3a", 0, 0, 0.1186], ["Al", "3a", 0, 0, 0.3121], ["Al", "3a", 0, 0, 0.5], ["Al", "3a", 0, 0, 0.6207], ["Al", "9b", 0.1613, 0.8387, 0.8894], ["Al", "9b", 0.168, 0.832, 0.3964], ["O", "3a", 0, 0, 0.1873], ["O", "3a", 0, 0, 0.4343], ["O", "3a", 0, 0, 0.6873], ["O", "3a", 0, 0, 0.9275], ["O", "9b", 0.1542, 0.8458, 0.2675], ["O", "9b", 0.1654, 0.8346, 0.7625], ["O", "9b", 0.1659, 0.8341, 0.5236], ["O", "9b", 0.1871, 0.8129, 0.0214]], "relaxed_in": "r²SCAN", "starting_structure": "a calculated one from the Materials Project", "slab": {"atoms": 162, "thickness_A": 18.2, "surface_cell": {"a": 5.66, "b": 14.85, "gamma": 101.0}}}, "values": {"mean_surface_energy_J_per_m2": null, "ionisation_energy_eV": null, "electron_affinity_eV": null}, "ground_state": {"method": "r²SCAN", "program": "dft", "energy_above_hull_meV_per_atom": 30, "magnetic_order": "none"}, "notes_on_the_results": {"notes": ["As cut, the slab has an electric field inside, from a polar cut or from charge that passes between its sides, and it wasn't relaxed. Another termination of this face needn't have one. Such a field tilts a slab's levels, and makes its energy depend on its thickness. So its figures are unreliable, and none is given as a value."], "on_the_method": {"known_error": "None applies, since it gives no value."}}, "run_times": {"this_property": ["The learned potential PET-OMat, first guess at the structure, which DFT may not use (27 atoms): 8 s on 4 vCPUs (Intel Xeon).", "The learned potential PET-OMat, screening and relaxations of candidate slabs, 6 runs: from 1.8 min (at most 128 atoms, 1 face) to 10 min (at most 128 atoms, 9 faces) on 16 vCPUs, summing to 27 min.", "r²SCAN single point, 19 runs: from 21 s (81 atoms, 16 k-points, cell with vacuum) to 9.4 min (162 atoms, 40 k-points, cell with vacuum) on 16 vCPUs (AMD EPYC), summing to 47 min.", "r²SCAN single point, 5 runs (27 atoms): from 11 s (48 k-points) to 41 s (64 k-points) on 4 vCPUs, summing to 2.2 min.", "r²SCAN relaxation in a fixed cell, 2 runs (4 k-points, cell with vacuum): 45 s (108 atoms, 6 steps) and 2.1 min (162 atoms, 11 steps) on 16 vCPUs (AMD EPYC).", "r²SCAN single point with band energies (162 atoms, 9 k-points, bands at 14 k-points, cell with vacuum): 3.1 min on 16 vCPUs (AMD EPYC).", "r²SCAN single point with band energies, 2 runs (27 atoms, bands at 1 k-point): 8 s (25 k-points) and 8 s (32 k-points) on 4 vCPUs (AMD EPYC).", "HSE06 single point with band energies (27 atoms, 25 k-points, bands at 1 k-point): 18 s on 16 vCPUs (AMD EPYC).", "HSE06 single point (108 atoms, 4 k-points, cell with vacuum): 1.8 h on 16 vCPUs (Intel Xeon).", "Together these used 51 vCPU-hours.", "These runs were for 7 cuts of its faces together."]}}